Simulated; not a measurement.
{"formula": "MgTe", "space_group": "Fm-3m", "property": "large polarons", "method": {"name": "r²SCAN+rVV10, by Fröhlich's model and Feynman's solution of it, from the band masses, the Born charges and the vibrations at Γ, with the response to a field in r²SCAN", "program": "dft", "known_error": "In our tests on six simple semiconductors and halides, the electrons' coupling lay within 20% of the value that follows from measurements in five (listed by Devreese, arXiv:cond-mat/0004497) and was half of it in CuCl (whose measured phonon we took from memory), and holes, edges of d or f bands and compounds of Pb, Bi or Po weren't tested."}, "notes": ["Spin–orbit coupling is left out. Where an edge is made of the levels of Te, other than s levels, it can change that carrier's mass severalfold, and the other values change with the mass.", "Masses are in electron masses, at the polar phonons' energy from each band edge, and α is the Fröhlich coupling. The model leaves out short-range forces, which can trap a carrier whatever its α.", "The remaining notes are on the crystal's structure and ground state.", "Without spin–orbit coupling, a narrow gap in r²SCAN+rVV10 of a compound of Sb, Te, Hg or Tl can be too wide as well as too narrow.", "With spin–orbit coupling a gap in r²SCAN+rVV10 is usually too narrow, so it needn't be nearer the real one than the gap without."], "caution": "Some of these results are doubtful; see the notes after them.", "structure": {"cell": {"a": 5.926}, "sites": [["Mg", "4a", 0, 0, 0], ["Te", "4b", 0.5, 0.5, 0.5]], "relaxed_in": "r²SCAN+rVV10", "starting_structure": "a calculated one from the Materials Project"}, "values": {"electron_frohlich_coupling": 0.885, "electron_polaron_binding_meV": 29, "electron_polaron_mass_m_e": 0.28, "hole_frohlich_coupling": 1.8, "hole_polaron_binding_meV": 59, "hole_polaron_mass_m_e": null, "mean_longitudinal_polar_phonon_meV": 32}, "ground_state": {"method": "r²SCAN+rVV10", "program": "dft", "energy_above_hull_meV_per_atom": 36, "magnetic_order": "none"}, "notes_on_the_results": {"notes": ["ε∞ is 7.51 and ε₀ is 21.6, and 1/ε∞ − 1/ε₀, as a mean over directions, is 0.0868. The longitudinal polar modes that screen most lie at about 32 meV.", "Electrons, at X: the conductivity mass is 0.24, and α uses ⟨√m⟩² = 0.24. Summed over the polar modes, α is 0.88, and with a mean phonon of 32 meV the length √(ħ/2mω) is 22.1 Å. The polaron is bound by 28.6 meV, and its mass is 0.28.", "Holes, at Γ: the conductivity mass is 0.53, and α uses ⟨√m⟩² = 1.0, over 3 bands. Summed over the polar modes, α is 1.80, and with a mean phonon of 32 meV the length √(ħ/2mω) is 10.9 Å. The polaron is bound by 59.0 meV, and its mass is 0.75. The bands' mixing, which is left out, would make the polaron heavier. By direction and band, the masses run from about 0.13 to 15 or more, so one mass stands for them only roughly. The conductivity mass and the polaron's mass are unsure, since they depend on how the band is interpolated and averaged between the calculated directions. The band is no ellipsoid, and by a rough estimate its warping could change the polaron's mass by over a fifth. So the polaron's mass counts as no value.", "Each band within 0.12 eV of an edge is calculated out to 0.4 Å⁻¹ from it, and interpolated smoothly between the calculated directions. The conductivity mass is from the carriers' mean squared speed in those bands, by Boltzmann's weights. Their kT is set to two fifths of the phonons' energy, so that a parabolic band's current would be carried at that energy.", "For the coupling and the range of masses, a band is taken as a parabola in each direction, which understates α and the polaron's mass where it flattens further out. Where it doesn't reach the phonons' energy, the parabola is fitted where it comes nearest to that, and is rough. In the coupling, a split-off band counts by its Boltzmann factor at 300 K, or is left out if it's over 0.04 eV away and flat in some direction. A polaron's mass is the conductivity mass times the factor that Feynman's whole solution gives for the ellipsoid that best fits its band.", "With so narrow a calculated gap, ε∞ and a light band's mass can be far off, and the polarons' values with them.", "The remaining notes are on the crystal's structure and ground state.", "The crystal lies 36 meV per atom above another structure of this formula, a measured one (COD 1538744) in space group P6_3mc."]}, "run_times": {"this_property": ["r²SCAN+rVV10 finite-difference Γ-point phonons with their ground state (2 atoms, 7×7×7 k-mesh): 9 s on 4 vCPUs (Intel Xeon).", "r²SCAN DFPT permittivity and Born charges with their ground state (2 atoms, 7×7×7 k-mesh, further k-points of its own for the field's response): 13 s on 4 vCPUs (Intel Xeon).", "r²SCAN+rVV10 single point with band energies, 2 runs (2 atoms, 6×6×6 k-mesh): 3 s (bands at 49 k-points) and 6 s (bands at 56 k-points) on 4 vCPUs (Intel Xeon).", "Together these used 2.1 vCPU-minutes."]}}